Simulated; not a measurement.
{"reaction": "SiH3(OiPr) → SiH3 + OiPr", "what": "Loss of OiPr from isopropoxysilane as a radical, in the gas", "ligands": {"OiPr": "isopropoxo"}, "about": "Each species is calculated as one uncharged molecule in vacuum, in its lowest form found, whatever its form in a real solid, liquid or vapour. Molecules are chosen to fill series, and some have never been made.", "series": ["Loss of OiPr from MH3(OiPr) as a radical, in the gas", "Loss of X from SiH3X as a radical, in the gas", "Loss of OiPr from Si(OiPr)Z3 as a radical, in the gas"], "method": {"program": "The DFT code, in Gaussian basis sets, with all electrons and scalar relativity (X2C).", "structures": "Shapes, conformers and spins were searched with the learned potential OrbMol-v2. The lowest few of each spin were then relaxed in PBE0-D3(BJ), which also gave the harmonic vibrations. That used x2c-TZVPPall on C and H, and the energies' basis on other atoms.", "energies": "Single points on those structures, each with a search for lower electronic states, in x2c-TZVPPall (quadruple zeta from K on) with added diffuse functions, and with no counterpoise correction. Open shells are unrestricted, and so is a singlet where that lowers it. Each species has the spin that is lowest in ωB97M-V, which is the main method. ωB97M(2) is a double hybrid.", "CCSD(T)": "On restricted Hartree–Fock orbitals, in x2c-TZVPPall, plus MP2's change on going to x2c-QZVPPall with added diffuse functions. Hf to Hg instead have cc-pwCVTZ-PP and cc-pwCVQZ-PP, with core potentials. The valence is correlated, with any shells just under it, and the rest is frozen. It isn't extrapolated to a complete basis.", "thermal_terms": "An ideal gas at 1 bar, of rigid rotors with PBE0-D3(BJ)'s unscaled harmonic vibrations. The entropy of modes under about 100 cm⁻¹ is damped by Grimme's formula. Only one conformer counts, so entropies and free energies of floppy molecules are rough. All the methods share these terms, and the spin–orbit shift.", "charges_and_bond_orders": "Intrinsic charges and spin populations come from the DFT code's own form of intrinsic atomic orbitals, and bond orders are Wiberg–Mayer indices in similar orbitals.", "spin_orbit_coupling": "Only degenerate radicals' first-order lowering is counted, from their PBE0 orbitals, or for a free atom from the DFT code's built-in PBE atom."}, "check_against_measurements": "This reaction counts as unchecked, as the check had too few cases like it. On 36 measured main-group bond enthalpies (nearly all to H, halogens or alkyls, and none of them to Ga or In), ωB97M-V is off by a mean of 10 kJ/mol (3.1%), and passes the marks that were set beforehand.", "check_of_the_search": "Of 139 random reactions that were searched again, with 2.5 times the effort and other random starts, 0 of 263 species and 2 of 32 saddles came out over 4 kJ/mol lower. The largest fall in a barrier was 41 kJ/mol (13%). The reaction enthalpies moved by a mean of 0.1 kJ/mol (0.04%). That leaves out 1 whose repeat hadn't ended.", "products_less_reactants": {"enthalpy_at_298_K_kJ_per_mol": {"ωB97M-V": 465.0, "PBE0-D3(BJ)": 437.3, "r²SCAN-D4": 430.3, "ωB97M(2)": 468.6, "CCSD(T)": 468.3}, "agreement": "The 5 values agree on its sign. They span 38 kJ/mol, or 8% of ωB97M-V's.", "its_parts_kJ_per_mol": {"ωB97M-V electronic energy": 481.8, "spin–orbit shift": 0.0, "PBE0-D3(BJ) zero-point energy": -20.6, "heating to 298 K": 3.9}, "PBE0-D3(BJ)_entropy_at_298_K_J_per_mol_K": 158, "ωB97M-V_Gibbs_energy_at_1_bar_kJ_per_mol": {"298 K": 418, "500 K": 384, "700 K": 351}, "D3(BJ)_dispersion's_part_of_PBE0's_value_kJ_per_mol": 8.0}, "the_broken_bond_in_PBE0-D3(BJ)": {"ligand": "OiPr", "distances_Å": {"Si–O": 1.64}, "bond_order": 0.8, "relaxed_force_constant_N_per_m": 474, "ligand's_intrinsic_charge_e": -0.44, "ligand's_Bader_charge_e": -0.82, "electronic_energy_to_part_the_unrelaxed_fragments_kJ_per_mol": 460, "their_relaxation_afterwards_kJ_per_mol": {"the rest": -1, "the ligand": -6}}, "ceilings_on_the_rate": {"method": "A rough ceiling, as no path was searched: the equilibrium constant, times the rate at which the two products would rejoin if every collision of hard spheres 5 Å across did so, and at most kT/h. A barrier to rejoining, a change of spin or the need to line up makes the real rate lower, perhaps by powers of ten. It's the forward rate alone, in the high-pressure limit, so a small molecule at a reactor's pressure can be far slower, and a surface far faster. The rates aren't checked against measurements, and an error of 10 kJ/mol changes one 8-fold at 300 °C. The methods share their entropies, whose error can be tenfold too, and isn't in the spread.", "200 °C": {"log10_of_the_rate_per_s": {"ωB97M-V": -33.0, "PBE0-D3(BJ)": -29.9, "r²SCAN-D4": -29.2, "ωB97M(2)": -33.4, "CCSD(T)": -33.4}, "spread_across_methods_in_powers_of_ten": 4.2, "in_ωB97M-V": {"set_by": "the products' parting", "ΔH_kJ_per_mol": 465, "log10_of_the_prefactor_of_exp(−ΔH/RT)_per_s": 18.3}}, "300 °C": {"log10_of_the_rate_per_s": {"ωB97M-V": -24.0, "PBE0-D3(BJ)": -21.5, "r²SCAN-D4": -20.9, "ωB97M(2)": -24.3, "CCSD(T)": -24.3}, "spread_across_methods_in_powers_of_ten": 3.5, "in_ωB97M-V": {"set_by": "the products' parting", "ΔH_kJ_per_mol": 465, "log10_of_the_prefactor_of_exp(−ΔH/RT)_per_s": 18.3}}, "400 °C": {"log10_of_the_rate_per_s": {"ωB97M-V": -17.7, "PBE0-D3(BJ)": -15.6, "r²SCAN-D4": -15.0, "ωB97M(2)": -18.0, "CCSD(T)": -18.0}, "spread_across_methods_in_powers_of_ten": 3.0, "in_ωB97M-V": {"set_by": "the products' parting", "ΔH_kJ_per_mol": 464, "log10_of_the_prefactor_of_exp(−ΔH/RT)_per_s": 18.3}}}, "species": [{"species": "SiH3(OiPr)", "name": "isopropoxysilane", "formula": "C3H10OSi", "spin": "singlet", "starts_relaxed": {"by the learned potential": 24, "by DFT, until clearly higher": 2}, "in_PBE0-D3(BJ)": {"bonds_to_the_centre": [{"ligand": "H", "count": 2, "distances_Å": {"Si–H": 1.49}, "bond_order": 0.91, "relaxed_force_constant_N_per_m": 276, "ligand's_intrinsic_charge_e": -0.16}, {"ligand": "H", "count": 1, "distances_Å": {"Si–H": 1.48}, "bond_order": 0.95, "relaxed_force_constant_N_per_m": 290, "ligand's_intrinsic_charge_e": -0.13}, {"ligand": "OiPr", "count": 1, "distances_Å": {"Si–O": 1.64}, "bond_order": 0.8, "relaxed_force_constant_N_per_m": 474, "ligand's_intrinsic_charge_e": -0.44}], "angles_degrees": {"H–Si–H": [108, 110, 111], "H–Si–O": [107, 110, 112]}, "centre's_charge_e": {"intrinsic": 0.9, "Bader": 2.87}, "dipole_moment_D": 1.23, "highest_filled_level_eV": -8.05, "orbital_gap_eV": 7.86, "zero_point_energy_kJ_per_mol": 324.0, "entropy_at_298_K_J_per_mol_K": 359, "strongest_harmonic_infrared_bands_[cm⁻¹,km/mol]": [[958, 118], [976, 233], [1064, 146], [1163, 122], [2195, 233]], "atoms_Å": "Si 0.000 0.000 0.000; H -0.962 0.465 1.038; H -0.078 -1.486 -0.055; H -0.351 0.562 -1.323; C 3.089 1.495 1.833; C 2.142 0.338 1.609; C 2.849 -1.001 1.637; O 1.512 0.532 0.347; H 3.850 1.509 1.051; H 2.551 2.442 1.807; H 3.587 1.402 2.801; H 1.373 0.353 2.396; H 2.150 -1.821 1.464; H 3.329 -1.162 2.604; H 3.615 -1.034 0.859"}}, {"species": "SiH3", "name": "silyl radical", "formula": "H3Si", "spin": "doublet", "⟨S²⟩_in_ωB97M-V": 0.751, "starts_relaxed": {"by the learned potential": 16, "by DFT, until clearly higher": 3}, "in_PBE0-D3(BJ)": {"bonds_to_the_centre": [{"ligand": "H", "count": 3, "distances_Å": {"Si–H": 1.485}, "bond_order": 0.98, "relaxed_force_constant_N_per_m": 282, "ligand's_intrinsic_charge_e": -0.1}], "angles_degrees": {"H–Si–H": [111]}, "centre's_charge_e": {"intrinsic": 0.3, "Bader": 2.0}, "centre's_intrinsic_spin_population": 1.01, "dipole_moment_D": 0.01, "highest_filled_level_eV": -6.4, "orbital_gap_eV": 3.84, "zero_point_energy_kJ_per_mol": 55.4, "entropy_at_298_K_J_per_mol_K": 217, "strongest_harmonic_infrared_bands_[cm⁻¹,km/mol]": [[746, 54], [925, 114], [2195, 7], [2235, 209]], "atoms_Å": "Si 0.000 0.000 0.000; H 1.078 -0.775 -0.666; H 0.330 1.447 0.047; H -0.283 -0.531 1.358"}}, {"species": "OiPr", "name": "isopropoxyl radical", "formula": "C3H7O", "smiles": "CC(C)[O]", "spin": "doublet", "⟨S²⟩_in_ωB97M-V": 0.754}], "run_times": ["search over shapes, conformers and spins, with the learned potential OrbMol-v2, 3 runs (4 to 15 atoms): 11 to 22 s each on 4 vCPUs (AMD EPYC).", "PBE0-D3(BJ) relaxations and vibrations, in the DFT code, 3 runs (4 to 15 atoms): 10 to 42 s each on 4 vCPUs (AMD EPYC).", "single points in four functionals, with PBE0's charges and bond orders, in the DFT code, 3 runs (4 to 15 atoms): 11 to 49 s each on 4 vCPUs (AMD EPYC).", "CCSD(T) in a triple-zeta basis, and MP2 in a quadruple-zeta one, in the DFT code (15 atoms): 48 s on 16 vCPUs (AMD EPYC).", "CCSD(T) in a triple-zeta basis, and MP2 in a quadruple-zeta one, in the DFT code (4 atoms): 4 s on 4 vCPUs (AMD EPYC).", "CCSD(T) in a triple-zeta basis, and MP2 in a quadruple-zeta one, in the DFT code (11 atoms): 95 s on 8 vCPUs (AMD EPYC).", "PBE0-D3(BJ) single points of the two unrelaxed fragments, in the DFT code (11 atoms): 14 s on 4 vCPUs (AMD EPYC)."]}